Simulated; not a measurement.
{"formula": "Ba3CaPt8", "space_group": "R3m", "property": "relaxed structure and formation energy", "method": {"name": "r²SCAN", "program": "our DFT code", "known_error": "On alloys and other crystals with few anions or none in our tests, it missed measured formation enthalpies by 0.05 eV per atom and volumes by 1.5% on average. Its competing phases and elements may have used any of our builds. Put on one zero, their energies agreed within 0.13 meV per atom in nine of ten, but about one magnetic run in fifty ended in another state."}, "notes": ["A learned potential took the relaxation's first steps, and DFT finished it. No distortion of lower symmetry was looked for, except any that an order of spins or orbitals brings, so the crystal may be unstable against one.", "The values with spin–orbit coupling rest on a further run, with no atom moved. All the others leave it out. In our tests on six compounds, our DFT code and VASP differed by 0.01 eV per atom on average in the coupling's effect on the formation energy.", "The hull is built from a list of measured and predicted phases of these elements, in the same method. Most of those were relaxed by a learned potential and then loosely by DFT, which in a few left the potential's cell as it was.", "In our tests the cohesive energies of 22 transition metals missed by 0.4 eV per atom on average, and a compound carries its elements' errors in proportion.", "The states at the Fermi level are averaged over about 0.1 eV.", "A label such as Ba1 counts that element's sites, in the structure's order.", "The formation energy is relative to bcc Ba, fcc Ca and fcc Pt.", "Our list of phases has no other structure of this formula, so none was compared."], "values": {"formation_energy_eV_per_atom": -0.882, "energy_above_hull_meV_per_atom": 22, "cohesive_energy_eV_per_atom": 5.35, "band_gap_eV": 0.0, "states_at_fermi_level_per_eV_per_atom": 0.54, "unenhanced_sommerfeld_coefficient_mJ_per_K2_per_mol_of_atoms": 1.28, "density_g_per_cm3": 13.5, "volume_Å3_per_atom": 20.63, "magnetic_order": "none", "formation_energy_with_spin_orbit_eV_per_atom": -0.839, "band_gap_with_spin_orbit_eV": 0.0, "states_at_fermi_level_with_spin_orbit_per_eV_per_atom": 0.56, "dimensions_of_bonding": 3, "is_polar": true, "nearest_neighbours_Å": {"Pt–Pt": 2.74, "Ba–Pt": 3.21, "Ca–Pt": 3.21}, "neighbours": {"Ba1": "12 Pt (3 at 3.21, 6 at 3.25 and 3 at 3.28 Å), 3 Ca at 3.42 Å and 1 Ba at 3.44 Å", "Ba2": "12 Pt (3 at 3.28, 6 at 3.32 and 3 at 3.34 Å) and 4 Ba (3 at 3.43 and 1 at 3.44 Å)", "Ba3": "12 Pt (3 at 3.28, 6 at 3.31 and 3 at 3.36 Å), 1 Ca at 3.42 Å and 3 Ba at 3.43 Å", "Ca": "12 Pt (3 at 3.21, 6 at 3.25 and 3 at 3.27 Å) and 4 Ba at 3.42 Å", "Pt1": "6 Pt (3 at 2.74 and 3 at 2.76 Å), 3 Ca at 3.27 Å and 3 Ba at 3.28 Å [icosahedron]", "Pt2": "6 Pt at 2.85 Å and 6 Ba at 3.28 Å [icosahedron]", "Pt3": "6 Pt at 2.74 to 2.85 Å, 4 Ba (1 at 3.21, 2 at 3.31 and 1 at 3.34 Å) and 2 Ca at 3.25 Å [icosahedron]", "Pt4": "6 Pt at 2.76 to 2.85 Å, 1 Ca at 3.21 Å and 5 Ba (2 at 3.25, 2 at 3.32 and 1 at 3.36 Å) [icosahedron]"}, "lowest_mixture_of_other_formulas": [{"formula": "BaPt2", "space_group": "Fd-3m", "share_of_atoms": 0.75, "formation_energy_eV_per_atom": -0.863, "structure_is_from": "the Materials Project"}, {"formula": "CaPt2", "space_group": "Fd-3m", "share_of_atoms": 0.25, "formation_energy_eV_per_atom": -1.024, "structure_is_from": "the Materials Project"}], "energy_above_that_mixture_meV_per_atom": 22}, "structure": {"cell": {"a": 5.589, "c": 27.451}, "sites": [["Ba", "3a", 0, 0, 0], ["Ba", "3a", 0, 0, 0.1254], ["Ba", "3a", 0, 0, 0.5007], ["Ca", "3a", 0, 0, 0.6254], ["Pt", "3a", 0, 0, 0.3121], ["Pt", "3a", 0, 0, 0.8129], ["Pt", "9b", 0.1657, 0.8343, 0.8985], ["Pt", "9b", 0.1684, 0.8316, 0.3935]], "relaxed_in": "r²SCAN", "before_relaxation": {"source": "a calculated one from the Alexandria database", "space_group": "R3m", "cell": {"a": 5.648, "c": 27.632}, "sites": [["Ba", "3a", 0, 0, 0], ["Ba", "3a", 0, 0, 0.1254], ["Ba", "3a", 0, 0, 0.5013], ["Ca", "3a", 0, 0, 0.6258], ["Pt", "3a", 0, 0, 0.3124], ["Pt", "3a", 0, 0, 0.8132], ["Pt", "9b", 0.1658, 0.8342, 0.8987], ["Pt", "9b", 0.1684, 0.8316, 0.3938]]}}, "notes_on_the_results": {"notes": ["No lower state came from starting with parallel spins."]}, "run_times": {"relaxation_and_ground_state": ["The learned potential PET-MAD, first guess at the structure, which DFT may not use (12 atoms): 15 s on 4 vCPUs (AMD EPYC).", "Our DFT code, r²SCAN single point, 5 runs (12 atoms): from 19 s (32 k-points, spin-polarised) to 47 s (196 k-points, spin-polarised, light settings) on 4 vCPUs (Intel Xeon), summing to 2.9 min.", "Our DFT code, r²SCAN relaxation, 2 runs (12 atoms, 4 steps): 8 s (196 k-points) and 30 s (392 k-points) on 16 vCPUs.", "Our DFT code, r²SCAN single point with band energies (12 atoms, 196 k-points, bands at 98 k-points): 19 s on 16 vCPUs (Intel Xeon).", "Our DFT code, r²SCAN single point with density of states (12 atoms, 108 k-points, 864-point k-mesh for the density of states): 17 s on 16 vCPUs (AMD EPYC).", "Our DFT code, r²SCAN+SOC single point with density of states (12 atoms, 108 k-points, 864-point k-mesh for the density of states): 65 s on 16 vCPUs (Intel Xeon).", "Together these used 50 vCPU-minutes."]}}